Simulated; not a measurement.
{"material": "A free film of wurtzite (P6₃mc) ZnO with (0001) faces, 6 layers of cations thick, in a 2×2 cell, at its crystal's own lattice, with 4 × (F⁻ added on the polarisation's positive face and H⁺ added on its negative one) in the cell", "series": ["A free film of a compound in the phase wurtzite (P6₃mc) with (0001) faces, 6 layers of cations thick, in a 2×2 cell, at its crystal's own lattice, with 4 × (F⁻ added on the polarisation's positive face and H⁺ added on its negative one) in the cell. What changes is the compound.", "A free film of wurtzite (P6₃mc) ZnO with (0001) faces, 6 layers of cations thick, in a 2×2 cell, at its crystal's own lattice. What changes is what cancels the polarisation's bound charge.", "A free film of wurtzite (P6₃mc) ZnO with (0001) faces, 6 layers of cations thick, in a 2×2 cell, at its crystal's own lattice, with n × (F⁻ added on the polarisation's positive face and H⁺ added on its negative one) in the cell. What changes is the number n."], "method": "Plane-wave PAW DFT in VASP 6.6.1, with static nuclei and a 600 eV cutoff, on a neutral periodic film of Zn24O24F4H4 with 14 Å of vacuum and a dipole correction. It was cut from the crystal's r²SCAN+rVV10 structure (indexed on a cell of 3.231, 3.231 and 5.200 Å at 90.0°, 90.0° and 120.0°), with a face of 6.461 × 6.461 Å at 60.0°. Energies are on a 3×3 k-mesh. There is no vibrational energy, substrate or electrode. The learned potential PET-MAD, with an electrostatic term of ours, relaxed 1065 arrangements of a face on 1 cut of the crystal, with the inside held, and then 33 whole films. With its steps, r²SCAN+rVV10 relaxed 7 structures, and this is the lowest that keeps the phase. The others ended +0.00, +0.00, +0.00, +0.00, +0.09 and +1.51 eV from it. One that only DFT keeps may have little or no barrier against leaving its phase. No larger cell was searched, and no other phase unless the film fell into it. Its cations were cut only as they can be in the face's smallest cell. Every atom was free, with no symmetry. The other functionals' values are single points on that structure and on its crystal's. By our own marks, a film keeps its phase if at most a twentieth of its middle layers' bonds break, as few are new, and as vectors they lie within 0.28 Å of the crystal's on average. A bond that moves by over 1.2 Å counts as broken.", "known_errors": ["We have no measured energy for this sort of ending.", "The crystals' ionisation energies in HSE06, one-shot or self-consistent, against 9 from photoemission on oxides and GaN: 7% off on average (our mark is 10%), and 3 are too large in size; the changes between them are 71% off (mark 50%), and 24 of 27 go the right way. This missed our marks.", "A search with twice the effort, from another seed, found a lower form, by over 0.02 J/m², in 3 of 34 films with an ending or moved ions that keep their phase. The largest gain was 0.09 J/m², or 8% of their mean surface energy.", "The records give the forms so found, but a film with no such start may have missed as much.", "With hydrogen on the faces, the levels depend on which of several nearly tied arrangements is lowest. In 33 of our first 94 watered films with several forms, those within 0.1 eV of each other differed by over 0.5 eV in the vacuum's step, and by up to 1.9 eV, or 30% of an ionisation energy.", "In PBEsol, Quantum ESPRESSO's energies for each area differ from VASP's by 1.1% on average, in 82 of our bare films.", "On average over the 27 of our bare ZnO films that had both, one-shot HSE06 differs from self-consistent HSE06 by 0.4% in the energy for each area, +0.32 eV (+5.0%) in the ionisation energy and +0.09 eV (+3.4%) in the gap."], "doubts": ["Some of these results are doubtful; see the notes after them."], "thickness_at_the_crystal's_density_nm": 1.56, "r²SCAN+rVV10_phase": "Of the 48 bonds that its middle has as cut, it has broken 0, and it has made 0 new. As vectors they lie 0.04 Å from the crystal's. The coordination there is 4.0. So it keeps its phase.", "energies": {"about": "The film's energy over that of its crystal and the gases, for the area of its two faces, so it's their mean. The cell takes up 4 HF, as free molecules at 0 K.", "excess_energy_J_per_m2": {"r²SCAN+rVV10": 1.015, "r²SCAN": 0.919, "PBEsol": 0.894, "LDA": 0.901, "spread_as_percent_of_the_main_value": 12}, "the_compound's_usual_phase": "wurtzite (P6₃mc)", "the_film's_energy_over_that_phase's_crystal_and_the_gases_meV_per_cation": {"r²SCAN+rVV10": 191.0, "r²SCAN": 172.8, "PBEsol": 168.0, "LDA": 169.5}, "energy_of_the_change_from_the_bare_film_eV": {"for": "each pair of charges", "r²SCAN+rVV10": -1.102, "r²SCAN": -1.052, "PBEsol": -0.86, "LDA": -0.859, "methods_agree_on_the_sign": "yes"}}, "r²SCAN+rVV10_stress": {"about": "The film's stress beyond its crystal's, as the mean of its two faces. It's positive where a face would shrink, and x is along the cell's first axis.", "excess_stress_N_per_m": {"xx": 4.6, "yy": 4.72, "xy": -0.09}}, "r²SCAN+rVV10_polarisation": {"the_crystal's_bound_charge_by_formal_charges": "1.92 e on each face of the cell (85 μC/cm²), positive on the top", "opposite_charge_of_the_moved_ions_e": 4, "cations'_mean_shift_against_the_anions_along_x_y_and_the_normal_A": {"in_the_crystal": [0.0, 0.0, 0.624], "in_the_film's_middle": [0.001, 0.0, 0.652]}, "about_that_shift": "The film's is the crystal's, plus the mean change in each middle cation's offset from the centre of the 5 anions that are its nearest in the unstrained crystal.", "that_shift_in_the_middle_along_the_crystal's_as_percent_of_it": 104}, "levels_eV": {"the_top's_vacuum_over_the_bottom's": {"r²SCAN+rVV10": 4.64, "r²SCAN": 4.62, "PBEsol": 4.43, "LDA": 4.54}, "a_triplet's_energy_over_this_state_in_r²SCAN+rVV10": "about -0.2. "}, "r²SCAN+rVV10_structure": {"about": "Coordinations are Hoppe's effective ones, with their weighted bond lengths. An anion's charge is Bader's, with its hydrogens'. A face's anions are those down to 1.2 Å under its outer layer of cations.", "space_group_within_0.05_A": "Cm", "its_cut_leaves_two_like_faces": false, "the_crystal": {"coordination": 4.0, "bond_A": 1.969, "bader_charge_e": 1.27, "anions": ["8 O on 4 cations at 1.97 Å, -1.27 e"]}, "layers_of_cations_from_the_top": {"coordination": [6.0, 3.9, 4.0, 4.0, 4.0, 3.1], "bond_A": [2.097, 1.964, 1.97, 1.971, 1.972, 2.014], "bader_charge_e": [1.46, 1.29, 1.27, 1.27, 1.27, 0.97]}, "spacings_between_them_A": [2.846, 2.656, 2.614, 2.611, 2.605], "their_changes_from_the_crystal's_percent": [9.5, 2.2, 0.5, 0.4, 0.2], "each_face's_anions_and_any_foreign_ones_inside": {"top": ["4 F on 3 cations at 2.10 Å, -0.74 e", "4 O on 4 cations at 2.04 Å, -1.10 e"], "bottom": ["1 O on 3 cations at 1.97 Å, -1.26 e", "2 OH on 3 cations at 2.10 Å, -0.66 e", "1 OH2 on 0 cations, -0.04 e"]}, "cell_A": [[6.461, 0.0, 0.0], [3.231, 5.596, 0.0], [0.0, 0.0, 31.8]], "fractional_positions": {"F": "0.4976 0.5015 0.7797; 0.4976 0.0014 0.7796; 0.9979 0.0014 0.7796; 0.9979 0.5013 0.7796", "Zn": "0.3310 0.8347 0.7493; 0.8311 0.3347 0.7493; 0.8311 0.8347 0.7493; 0.3310 0.3347 0.7493; 0.6650 0.1676 0.6599; 0.6648 0.6677 0.6597; 0.1653 0.1672 0.6597; 0.1653 0.6678 0.6597; 0.3329 0.3337 0.5764; 0.8325 0.8341 0.5764; 0.8325 0.3337 0.5764; 0.3326 0.8339 0.5759; 0.1649 0.6658 0.4941; 0.1648 0.1694 0.4941; 0.6683 0.6658 0.4941; 0.6662 0.1670 0.4940; 0.3331 0.8339 0.4140; 0.8324 0.8341 0.4113; 0.3333 0.3331 0.4113; 0.8327 0.3334 0.4112; 0.1985 0.6992 0.3311; 0.6245 0.6747 0.3306; 0.1742 0.1250 0.3306; 0.6752 0.1759 0.3279", "O": "0.6644 0.1680 0.7195; 0.6645 0.6679 0.7194; 0.1646 0.6679 0.7194; 0.1646 0.1678 0.7194; 0.8316 0.8345 0.6377; 0.3319 0.3342 0.6377; 0.8317 0.3341 0.6377; 0.3318 0.8342 0.6374; 0.1655 0.6667 0.5558; 0.6667 0.6668 0.5557; 0.1655 0.1680 0.5557; 0.6659 0.1672 0.5556; 0.3326 0.8336 0.4751; 0.8326 0.8341 0.4732; 0.3333 0.3335 0.4732; 0.8324 0.3334 0.4731; 0.6635 0.6688 0.3922; 0.1681 0.1642 0.3922; 0.1673 0.6680 0.3918; 0.6657 0.1665 0.3896; 0.8381 0.8257 0.3123; 0.3251 0.3388 0.3123; 0.8404 0.3410 0.3111; 0.9855 0.4868 0.2477", "H": "0.8584 0.7843 0.2826; 0.2837 0.3591 0.2825; 0.9178 0.4188 0.2689; 0.9487 0.4508 0.2203"}}, "notes_on_the_results": {"doubts": ["The relaxation of the film didn't fully settle, and a force of 0.02 eV/Å is left.", "The gap of the film is closed in r²SCAN+rVV10, so electrons may have moved between its faces or into empty states. Its k-mesh is then too coarse, so its energies and the vacuum's step are unsure, and no band edge is given.", "A triplet of the film lies 0.18 eV lower in r²SCAN+rVV10. The values are those without spin.", "By formal charges, the crystal's polarisation and any moved ions leave over 11 μC/cm² on each face. So its energy and stress include those of the field and the changed polarisation throughout it, and aren't its faces' own.", "The bare film that its change counts from is only metastable, 0.14 J/m² over one that has left the phase, in r²SCAN+rVV10.", "Some of its molecules are on no cation, and can turn at little cost, so its levels and the vacuum's step are those of just one of many nearly tied arrangements."]}, "run_times": ["a crystal's r²SCAN+rVV10 relaxation in VASP, with steps from PET-MAD (4 atoms): 283 s on 8 vCPUs (AMD EPYC).", "a search of the faces with the learned potential PET-MAD, 5 runs (12 to 56 atoms): 183 to 382 s each on 16 vCPUs (AMD EPYC, Intel Xeon).", "a film's r²SCAN+rVV10 relaxation in VASP, with steps from PET-MAD, 15 runs (56 atoms): 2,138 to 4,472 s each on 32 vCPUs (AMD EPYC, Intel Xeon).", "relaxations with the learned potential PET-MAD, 2 runs (12 to 56 atoms): 30 to 61 s each on 8 vCPUs (AMD EPYC, Intel Xeon).", "a film's single points in VASP, in r²SCAN+rVV10, r²SCAN, PBEsol and the LDA, with Bader's charges by critic2 (56 atoms): 8,048 s on 32 vCPUs (Intel Xeon).", "a film's r²SCAN+rVV10 single point in VASP, as a triplet (56 atoms): 2,488 s on 32 vCPUs (Intel Xeon).", "a crystal's single points in VASP, in r²SCAN+rVV10, r²SCAN, PBEsol and the LDA, with Bader's charges by critic2 (16 atoms): 358 s on 16 vCPUs (Intel Xeon).", "a crystal's single points in VASP, in r²SCAN+rVV10, r²SCAN, PBEsol and the LDA, with Bader's charges by critic2, 2 runs (4 atoms): 164 to 258 s each on 8 vCPUs (AMD EPYC).", "a film's r²SCAN+rVV10 relaxation in VASP, with steps from PET-MAD, 10 runs (12 atoms): 324 to 2,549 s each on 8 vCPUs (AMD EPYC, Intel Xeon).", "a film's single points in VASP, in r²SCAN+rVV10, r²SCAN, PBEsol and the LDA, with Bader's charges by critic2 (12 atoms): 905 s on 8 vCPUs (AMD EPYC).", "a film's r²SCAN+rVV10 single point in VASP, as a triplet (12 atoms): 965 s on 8 vCPUs (AMD EPYC).", "a molecule's r²SCAN+rVV10 relaxation in VASP, and its single points in the other functionals (2 atoms): 496 s on 16 vCPUs (AMD EPYC).", "a crystal's one-shot HSE06 single point in VASP, after one in r²SCAN+rVV10 (4 atoms): 370 s on 8 vCPUs (AMD EPYC).", "a crystal's one-shot HSE06 single point in VASP, after one in r²SCAN+rVV10 (16 atoms): 521 s on 16 vCPUs (AMD EPYC)."]}